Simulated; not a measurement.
{"formula": "RhSF", "space_group": "P3m1", "property": "point defect", "of": {"defect": "F vacancy"}, "method": {"name": "HSE06 supercell at one k-point, with the atoms held where r²SCAN+rVV10 left them after a search in PBEsol, and corrected for its size", "program": "VASP 6.6.1, with our DFT code for the band gap and the permittivities, and pydefect 0.10.1 for the correction", "known_error": "Seven anion vacancies' levels were 0.5 eV from measured ones on average."}, "notes": ["Charges from +1 to −1 were calculated, in a supercell of 54 atoms whose images lie 9.8 Å apart. There, at one mean-value k-point, away from Γ, VASP relaxed five defect structures with PBEsol, and then, with r²SCAN+rVV10, the best at each charge that the defect held. A relaxation stops, often at its first step in the second functional, once it is predicted to gain under 4 meV more in the first or 8 meV in the second, and that gain is counted. One that runs out of steps may have up to 50 meV left. The size correction (after Kumagai and Oba) uses a static permittivity of 5.0 to 17.5 by axis.", "This method has missed carriers that trap themselves on low-spin Co in its oxides, so it may miss one on Rh here, and a level near a band edge may in truth be deeper.", "The remaining notes are on the crystal's structure and ground state.", "In our tests on compounds of Rh, Ir, Pd, Pt or Au with oxygen or a halogen, the gap in r²SCAN+rVV10 was typically 30 to 50% narrower than HSE06's, which may itself be too wide."], "caution": "Some of these results are doubtful; see the notes after them.", "structure": {"cell": {"a": 3.276, "c": 4.817}, "sites": [["Rh", "1a", 0, 0, 0], ["S", "1b", "1/3", "2/3", 0.2467], ["F", "1c", "2/3", "1/3", 0.7524]], "relaxed_in": "r²SCAN+rVV10", "starting_structure": "a guess, made by putting other elements into another crystal's structure, and relaxing or resizing it with learned potentials"}, "values": {"host_band_gap_eV": 2.05, "stable_charges": [0, -1], "transition_levels": [{"charges": "0/-1", "above_valence_band_eV": 1.38, "below_conduction_band_eV": 0.67}]}, "ground_state": {"method": "r²SCAN+rVV10", "program": "our DFT code", "energy_above_hull_meV_per_atom": 0, "magnetic_order": "none"}, "notes_on_the_results": {"notes": ["VASP then ran HSE06 on two of the defect's structures and on the perfect cell, with the atoms held. Those are the states that were stable in r²SCAN or might become so, and the hybrid hasn't tested any other charge. The valence-band top is the perfect cell's highest level, moved by r²SCAN's step from its k-point to the true top, and the gap of 2.0 eV is HSE06's by our DFT code.", "As the Fermi level rises through the gap, the defect's charge goes from 0 to −1. (0/−1) lies 1.38 eV above the valence-band top and 0.67 eV below the conduction-band bottom. No positive state was found to be stable in the gap.", "Counting from the valence-band top, the study from r²SCAN+rVV10's energies, in the same gap, has (0/−1) at 1.41 eV. Not all of that study's levels are settled.", "At a charge of 0, with one unpaired electron and 85% of the atoms' spin on five Rh and three S, its 3 nearest Rh (at first 2.24 Å away) move about 0.05 Å inwards. At a charge of −1, its 3 nearest Rh (at first 2.24 Å away) move about 0.1 Å inwards."]}, "run_times": {"this_property": ["Our DFT code, r²SCAN single point, 2 runs (3 atoms): 3 s (972 k-points) and 4 s (240 k-points) on 4 vCPUs.", "Our DFT code, r²SCAN single point with band energies, 3 runs (3 atoms, 240 k-points): from 3 s (bands at 17 k-points) to 6 s (bands at 193 k-points) on 4 vCPUs (AMD EPYC), summing to 13 s.", "Our DFT code, HSE06 single point with band energies (3 atoms, 384 k-points, bands at 3 k-points): 14 s on 16 vCPUs (Intel Xeon).", "Our DFT code, r²SCAN single point with band energies (3 atoms, 450 k-points, bands at 4 k-points): 7 s on 4 vCPUs (Intel Xeon).", "Our DFT code, r²SCAN DFPT Γ-point phonons, permittivity and Born charges with their ground state (3 atoms, 384 k-points, further k-points of its own for the field's response): 19 s on 4 vCPUs (Intel Xeon).", "pydefect, finite-size charge corrections, 5 runs: 3 s each on 4 vCPUs (AMD EPYC), summing to 15 s.", "Its runs, timed or not, include those on the perfect crystal, and the semilocal search for the defect's structures."]}}